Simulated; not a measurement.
{"formula": "CaFeOSe", "space_group": "Pnma", "property": "relaxed structure and formation energy", "method": {"name": "r²SCAN", "program": "dft", "known_error": "On compounds other than oxides and halides in our tests, it missed measured formation enthalpies by 0.06 eV per atom and volumes by 1.6% on average. Its competing phases and elements may have used any of our builds. Put on one zero, their energies agreed within 0.13 meV per atom in nine of ten, but about one magnetic run in fifty ended in another state."}, "notes": ["The hull is built from a list of measured and predicted phases of these elements, in the same method. Most of those were relaxed by a learned potential and then loosely by DFT, which in a few left the potential's cell as it was.", "In our tests the cohesive energies of 22 transition metals missed by 0.4 eV per atom on average, and a compound carries its elements' errors in proportion.", "Our list of phases has no other structure of this formula, so none was compared.", "r²SCAN can choose the wrong magnetic order, or give one to a crystal that really has none.", "r²SCAN puts the magnetic metals Cr, Fe and Co too low in energy beside many of their compounds, so this crystal's energy above the hull may be too high."], "caution": "Some of these results are doubtful; see the notes after them.", "values": {"formation_energy_eV_per_atom": -1.834, "energy_above_hull_meV_per_atom": 45, "cohesive_energy_eV_per_atom": 4.86, "band_gap_eV": 1.35, "gap_is_direct": true, "least_direct_gap_eV": 1.35, "density_g_per_cm3": 4.22, "volume_Å3_per_atom": 18.78, "magnetic_order": "antiferromagnetic", "kind_of_order_is_decided_in_this_method": true, "net_moment_μB_per_formula_unit": 0.0, "dimensions_of_bonding": 3, "is_polar": false, "nearest_neighbours_Å": {"Fe–O": 1.89, "Ca–O": 2.32, "Fe–Se": 2.57}, "neighbours": {"Ca": "2 O at 2.32 Å (115° apart) and 4 Se (1 at 2.93, 1 at 2.98 and 2 at 3.04 Å) [CaO₂Se₄ octahedron, angles 80 to 115°]", "Fe": "2 O at 1.89 and 1.90 Å (138° apart) and 2 Se at 2.57 Å [FeO₂Se₂, with angles of 99, 101, 105 and 138°]", "O": "2 Fe at 1.89 and 1.90 Å (113° apart) and 2 Ca at 2.32 Å", "Se": "2 Fe at 2.57 Å (99° apart) and 4 Ca (1 at 2.93, 1 at 2.98 and 2 at 3.04 Å)"}, "shortest_distances_of_other_pairs_Å": {"Fe–Fe": 3.15, "Ca–Fe": 3.32, "Ca–Ca": 3.91}, "lowest_mixture_of_other_formulas": [{"formula": "CaSe", "space_group": "Fm-3m", "share_of_atoms": 0.5, "formation_energy_eV_per_atom": -2.324, "structure_is_from": "the Materials Project"}, {"formula": "Fe3O4", "space_group": "Fd-3m", "share_of_atoms": 0.438, "formation_energy_eV_per_atom": -1.639, "structure_is_from": "the Materials Project"}, {"formula": "Fe", "share_of_atoms": 0.062}], "energy_above_that_mixture_meV_per_atom": 45}, "measured": ["The measured optical gap is 1.83 eV, taking the gap as indirect, at room temperature, by optical absorption, on a single crystal, taken here to be of the form with space group Pnma (Han et al., arXiv:1606.08000, 2016).", "Measured: band gap 1.83 eV (orthorhombic layered, corner-shared FeSe2O2 tetrahedra, single crystal, 300 K, single-crystal optical absorption).", "Measured on CaFeOSe (polar orthorhombic layered polymorph (Cmc21)): band gap 2.11 eV (powder, diffuse reflectance UV-visible spectroscopy)."], "structure": {"cell": {"a": 5.897, "b": 3.91, "c": 13.034}, "sites": [["Ca", "4c", 0.2467, 0.25, 0.0818], ["Fe", "4c", 0.1137, 0.25, 0.7928], ["O", "4c", 0.2995, 0.25, 0.6751], ["Se", "4c", 0.2432, 0.25, 0.4029]], "relaxed_in": "r²SCAN", "before_relaxation": {"source": "a calculated one from the Materials Project", "space_group": "Pnma", "cell": {"a": 6.034, "b": 3.937, "c": 13.494}, "sites": [["Ca", "4c", 0.2489, 0.25, 0.0816], ["Fe", "4c", 0.1124, 0.25, 0.7944], ["O", "4c", 0.2927, 0.25, 0.6726], ["Se", "4c", 0.2423, 0.25, 0.4056]]}}, "notes_on_the_results": {"notes": ["DFT reaches this structure both by itself and after a learned potential has taken the relaxation's first steps. No distortion of lower symmetry was looked for, except any that an order of spins or orbitals brings, so the crystal may be unstable against one.", "Through its 2 O and 4 Se, Ca shares edges with 6 Ca and 3 Fe, and corners with 2 Ca (Ca–Se–Ca 172°) and 6 Fe. Through its 2 O and 2 Se, Fe shares edges with 3 Ca, and corners with 6 Ca and 4 Fe (Fe–O/Se–Fe 99 to 113°).", "The formation energy is relative to fcc Ca, ferromagnetic bcc Fe, O₂ molecules and trigonal Se.", "The relaxed crystal is itself among the listed phases, one from the Materials Project, and the Materials Project or the COD lists a sample in its space group.", "The band gap is direct, at the zone-boundary point k = (0, 0.5, 0.5). The valence bands are as high at the zone-boundary point k = (0.5, 0.5, 0.5), to within 0.01 eV. Here k is in the reciprocal axes of the conventional cell.", "Without a U, the gap in r²SCAN of a compound with moments on an open d shell can be several times too narrow."]}, "run_times": {"relaxation_and_ground_state": ["r²SCAN single point, 6 runs (16 atoms): from 17 s (64 k-points, light settings) to 37 s (64 k-points, spin-polarised, light settings) on 4 vCPUs (AMD EPYC), summing to 2.7 min.", "r²SCAN single point, 11 runs (spin-polarised): from 10 s (16 atoms, 64 k-points, light settings) to 32 s (16 atoms, 140 k-points) on 16 vCPUs (AMD EPYC), summing to 3.3 min.", "r²SCAN relaxation, 3 runs (16 atoms, spin-polarised): from 13 s to 20 s (both of those: 30 k-points, 5 steps) on 16 vCPUs (AMD EPYC), summing to 53 s.", "r²SCAN single point with band energies, 2 runs (16 atoms, 140 k-points, spin-polarised): 31 s (bands at 20 k-points) and 53 s (bands at 80 k-points) on 16 vCPUs (AMD EPYC).", "Together these used 1.7 vCPU-hours."]}}